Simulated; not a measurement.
{"formula": "NaLiLu2F8", "space_group": "Cmcm", "property": "band gap", "method": {"name": "HSE06, without phonons or spin–orbit coupling, but for the values that name the coupling", "program": "dft"}, "notes": ["The change that spin–orbit coupling makes to the gap is from HSE06 made self-consistent with it.", "The remaining notes are on the crystal's structure and ground state.", "r²SCAN puts Lu's filled 4f levels above fluorine's 2p band, so a fluoride's gap can be too narrow in r²SCAN. In our tests two Lu fluorides' gaps lay 1.2 to 1.3 eV under those with Y in place of Lu, against 0.2 to 0.3 in HSE06."], "values": {"band_gap_eV": 9.54, "gap_type": "direct", "valence_top_at": "Γ", "conduction_bottom_at": "Γ", "least_direct_gap_eV": 9.54, "band_gap_with_spin_orbit_eV": 9.48, "least_direct_gap_with_spin_orbit_eV": 9.48}, "structure": {"cell": {"a": 10.294, "b": 8.167, "c": 6.913}, "sites": [["Na", "4c", 0, 0.3418, 0.25], ["Li", "4a", 0, 0, 0], ["Lu", "8g", 0.1869, 0.7372, 0.25], ["F", "4c", 0, 0.6103, 0.25], ["F", "4c", 0, 0.9135, 0.25], ["F", "8g", 0.2193, 0.4737, 0.25], ["F", "16h", 0.1378, 0.2012, 0.0508]], "relaxed_in": "r²SCAN", "starting_structure": "a calculated one from the Alexandria database"}, "ground_state": {"method": "r²SCAN", "program": "dft", "energy_above_hull_meV_per_atom": 9, "band_gap_eV": 7.46, "magnetic_order": "none"}, "notes_on_the_results": {"on_the_method": {"known_error": "In our tests on 19 halides to which it gave over 6 eV, HSE06 was 2 eV narrower than the measured gap on average."}}, "run_times": {"this_property": ["HSE06 single point with band energies (24 atoms, 3×3×3 k-mesh, bands at 5 k-points): 34 s on 16 vCPUs (Intel Xeon).", "r²SCAN+SOC single point with band energies (24 atoms, 3×3×3 k-mesh, with a search for the band edges over many further k-points): 32 s on 16 vCPUs (Intel Xeon).", "HSE06+SOC single point (24 atoms, 3×3×3 k-mesh): 5.7 min on 16 vCPUs (Intel Xeon).", "Together these used 1.8 vCPU-hours."]}}